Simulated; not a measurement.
{"material": "amorphous Ti₀.₆P₀.₄O₂.₂ on 4H-SiC", "family": "amorphous insulators on GaN and silicon carbide", "design": {"channel": "4H-SiC", "host": "Ti", "guest": "P", "share": 0.4, "nitrogen": 0}, "what": "one cell of amorphous Ti₀.₆P₀.₄O₂.₂", "formula": "Ti21O77P14", "method": "Quenched from the melt with the learned potential PET-MAD, which also gave the vibrations, and relaxed with its cell in r²SCAN (our DFT code). The gap with vibrations is from one snapshot, so its difference from the gap at rest is noisy. A gap is at Γ. It passes over one filled level for every 20 anions, and up to as many empty ones that are spread over fewer than ten atoms. The optical permittivity is from r²SCAN in VASP.", "check_against_measurements": {"summary": "Barriers for holes were compared with 18 photoemission values from three groups, mostly of simple oxides on GaN. A change of insulator within one group's values was 0.63 eV off, against 1.03 eV for predicting no change, but among the metal oxides alone it was hardly better than predicting no change. Barriers for electrons failed the same check (1.6 eV off, no better than no change), and oxynitrides, the interface's own dipole and the other properties are unchecked.", "properties": {"barrier for holes": {"bar": "missed, with an error in a change of 0.63 eV, where 0.5 was allowed and predicting no change gives 1.03", "least_change_taken_as_resolved": "0.65 eV"}}, "failed": {"barrier for electrons": "an error in a change of 1.63 eV, against a bar of 0.50 and 1.60 for predicting no change"}}, "known_limit": "Against 12 measured cases on GaN and SiC, ten of this method's conduction edges were within about 0.8 eV, as often high as low. MgO's was about 3 eV too low, and that of an oxide of Al and Ti 1.5 eV too high. So a change in the barrier for electrons between insulators was no better than predicting none.", "caveats": ["By our own rule, a cell is partly crystallised if its cations' strongest Bragg peak is over half a perfect crystal's. Glassy ones have 0.15 to 0.4 of it, and some lie between.", "The hybrid's gaps of these glasses can miss those of real films by about 2 eV either way. Silica's is 9.9 eV against a measured 8.9 (Afanas'ev and Stesmans, 2000), and MgO's barriers on GaN are 2.3 eV for holes and 0.1 for electrons, against a measured 1.2 and 2.8 (Supardan and colleagues, 2019)."], "quench_ps": 14.7, "partly_crystallised": false, "density_g_cm3": 2.647, "optical_permittivity_zz": 3.279, "gap_ev": {"r2scan": 3.508, "hse06": 4.739, "dielectric_dependent_pbe0": 6.064, "dielectric_dependent_pbe0_with_vibrations": 5.924}, "cations": {"P": {"anions_around": 4.0, "median_bond_angstrom": 1.537}, "Ti": {"anions_around": 4.952, "median_bond_angstrom": 1.888}}, "largest_force_left_ev_angstrom": 0.044, "structure_from_learned_potential": {"lattice_angstrom": [[11.888, 0.0, 0.0], [0.0, 11.888, 0.0], [0.0, 0.0, 11.888]], "sites_fractional": [["O", 0.8689, 0.9586, 0.7559], ["P", 0.9154, 0.8692, 0.0476], ["P", 0.8634, 0.3791, 0.9917], ["P", 0.8831, 0.5236, 0.7926], ["Ti", 0.3241, 0.946, 0.7393], ["O", 0.5031, 0.0923, 0.4058], ["O", 0.9446, 0.6343, 0.7858], ["O", 0.7779, 0.1845, 0.0961], ["Ti", 0.6881, 0.6658, 0.6958], ["O", 0.6222, 0.0296, 0.0146], ["O", 0.5212, 0.2149, 0.6395], ["O", 0.5706, 0.2912, 0.4192], ["Ti", 0.4366, 0.3053, 0.1269], ["O", 0.2959, 0.8276, 0.8536], ["O", 0.4593, 0.0254, 0.7172], ["O", 0.3024, 0.2928, 0.0633], ["O", 0.1478, 0.1364, 0.4584], ["O", 0.899, 0.6209, 0.2808], ["O", 0.9786, 0.327, 0.5028], ["P", 0.3631, 0.9062, 0.1785], ["Ti", 0.9538, 0.757, 0.2829], ["Ti", 0.905, 0.3029, 0.6296], ["P", 0.0914, 0.4322, 0.2758], ["P", 0.682, 0.9276, 0.0577], ["O", 0.9917, 0.9537, 0.1045], ["O", 0.4774, 0.93, 0.2272], ["O", 0.7641, 0.7699, 0.7724], ["O", 0.1284, 0.4054, 0.1547], ["O", 0.9364, 0.4232, 0.7319], ["P", 0.4471, 0.57, 0.2121], ["O", 0.8529, 0.1612, 0.6847], ["Ti", 0.8178, 0.4953, 0.2494], ["O", 0.3815, 0.8681, 0.0491], ["O", 0.5428, 0.6409, 0.7334], ["O", 0.6387, 0.7432, 0.3194], ["O", 0.9638, 0.4209, 0.2843], ["Ti", 0.9118, 0.8039, 0.7875], ["O", 0.7795, 0.1087, 0.872], ["O", 0.7092, 0.9719, 0.4091], ["O", 0.4666, 0.4576, 0.1502], ["Ti", 0.1249, 0.1576, 0.7784], ["O", 0.3372, 0.017, 0.8989], ["Ti", 0.6492, 0.723, 0.1647], ["Ti", 0.374, 0.3009, 0.6282], ["O", 0.3074, 0.8096, 0.237], ["O", 0.3601, 0.2071, 0.7566], ["O", 0.4946, 0.5635, 0.3303], ["O", 0.8081, 0.9399, 0.0137], ["Ti", 0.0049, 0.8656, 0.5336], ["Ti", 0.6726, 0.1862, 0.9686], ["O", 0.6405, 0.1311, 0.2518], ["O", 0.4298, 0.2401, 0.2707], ["O", 0.7544, 0.3457, 0.3095], ["O", 0.5591, 0.1693, 0.8439], ["O", 0.7207, 0.5968, 0.1623], ["Ti", 0.145, 0.2886, 0.0385], ["O", 0.1811, 0.9211, 0.011], ["O", 0.6947, 0.6992, 0.5497], ["O", 0.8776, 0.4953, 0.9218], ["O", 0.1143, 0.0069, 0.2984], ["O", 0.5031, 0.6661, 0.1448], ["O", 0.9841, 0.7559, 0.4391], ["O", 0.8555, 0.1069, 0.3367], ["O", 0.1316, 0.5514, 0.3112], ["O", 0.8811, 0.775, 0.1255], ["O", 0.3179, 0.6269, 0.6199], ["O", 0.8285, 0.419, 0.1076], ["P", 0.1848, 0.0211, 0.4095], ["Ti", 0.1264, 0.2817, 0.5022], ["Ti", 0.5925, 0.0049, 0.3093], ["O", 0.4664, 0.7059, 0.5107], ["O", 0.6859, 0.9165, 0.1867], ["O", 0.723, 0.534, 0.3837], ["O", 0.2936, 0.0135, 0.1685], ["O", 0.2627, 0.7259, 0.4421], ["O", 0.1484, 0.3501, 0.3591], ["P", 0.8363, 0.9887, 0.3873], ["Ti", 0.6117, 0.6436, 0.4281], ["Ti", 0.4649, 0.5618, 0.6309], ["O", 0.5556, 0.2552, 0.0495], ["O", 0.0984, 0.7567, 0.2351], ["O", 0.4246, 0.4299, 0.6869], ["O", 0.9627, 0.8268, 0.9358], ["O", 0.0111, 0.8116, 0.6742], ["O", 0.2302, 0.3425, 0.595], ["O", 0.3199, 0.5913, 0.2136], ["O", 0.3749, 0.2494, 0.4724], ["O", 0.7657, 0.3204, 0.931], ["O", 0.9768, 0.3225, 0.9924], ["O", 0.1335, 0.9345, 0.4942], ["Ti", 0.772, 0.2058, 0.2413], ["P", 0.2954, 0.9098, 0.954], ["P", 0.87, 0.0832, 0.7872], ["Ti", 0.6776, 0.3981, 0.4565], ["O", 0.2043, 0.0301, 0.7197], ["O", 0.8799, 0.8998, 0.3074], ["O", 0.7691, 0.3502, 0.5637], ["O", 0.99, 0.1041, 0.8371], ["O", 0.8961, 0.9772, 0.5015], ["O", 0.115, 0.1558, 0.1054], ["P", 0.482, 0.1519, 0.7449], ["P", 0.4686, 0.2163, 0.3925], ["O", 0.6431, 0.8103, 0.0214], ["O", 0.3059, 0.0042, 0.3971], ["P", 0.3417, 0.7306, 0.5447], ["O", 0.1629, 0.2537, 0.8899], ["Ti", 0.1342, 0.0135, 0.1427], ["Ti", 0.2181, 0.6842, 0.2945], ["O", 0.7627, 0.5356, 0.7459], ["O", 0.5753, 0.5039, 0.532], ["O", 0.0624, 0.2285, 0.6635], ["O", 0.33, 0.8392, 0.613]]}, "structure_after_r2scan": {"lattice_angstrom": [[12.14, 0.328, -0.157], [0.328, 11.787, -0.442], [-0.157, -0.442, 11.734]], "sites_fractional": [["O", 0.9091, 0.9546, 0.7173], ["P", 0.9287, 0.8686, 0.0441], ["P", 0.8614, 0.3742, 0.9904], ["P", 0.8771, 0.5228, 0.7971], ["Ti", 0.328, 0.9498, 0.7527], ["O", 0.4842, 0.1033, 0.3867], ["O", 0.945, 0.627, 0.808], ["O", 0.7812, 0.1708, 0.0934], ["Ti", 0.689, 0.6848, 0.6963], ["O", 0.6304, 0.015, 0.9989], ["O", 0.5092, 0.186, 0.624], ["O", 0.5858, 0.2837, 0.4185], ["Ti", 0.442, 0.2989, 0.1135], ["O", 0.2786, 0.8292, 0.8488], ["O", 0.4609, 0.0184, 0.733], ["O", 0.3019, 0.2837, 0.0676], ["O", 0.1754, 0.1468, 0.4634], ["O", 0.8905, 0.6363, 0.281], ["O", 0.975, 0.313, 0.496], ["P", 0.3559, 0.8905, 0.1863], ["Ti", 0.9607, 0.7623, 0.2806], ["Ti", 0.903, 0.2972, 0.6215], ["P", 0.0861, 0.4415, 0.2927], ["P", 0.683, 0.91, 0.0461], ["O", 0.9839, 0.967, 0.1103], ["O", 0.4736, 0.9188, 0.216], ["O", 0.7788, 0.7857, 0.7678], ["O", 0.1236, 0.4023, 0.1709], ["O", 0.9326, 0.4202, 0.7307], ["P", 0.4427, 0.564, 0.2006], ["O", 0.8559, 0.1617, 0.6826], ["Ti", 0.8161, 0.5068, 0.2521], ["O", 0.3578, 0.8458, 0.0528], ["O", 0.549, 0.6565, 0.734], ["O", 0.6136, 0.7531, 0.3199], ["O", 0.961, 0.4352, 0.2973], ["Ti", 0.9279, 0.7905, 0.7816], ["O", 0.7954, 0.0779, 0.8605], ["O", 0.6982, 0.9794, 0.4012], ["O", 0.4684, 0.4515, 0.1277], ["Ti", 0.1212, 0.1666, 0.7805], ["O", 0.3391, 0.0088, 0.9204], ["Ti", 0.6259, 0.7257, 0.1596], ["Ti", 0.3807, 0.3036, 0.6374], ["O", 0.321, 0.7942, 0.2498], ["O", 0.3867, 0.2224, 0.776], ["O", 0.498, 0.5594, 0.3179], ["O", 0.8083, 0.9146, 0.0144], ["Ti", 0.9945, 0.884, 0.5556], ["Ti", 0.6847, 0.1705, 0.9594], ["O", 0.6299, 0.1234, 0.2371], ["O", 0.4389, 0.2647, 0.2652], ["O", 0.7521, 0.3488, 0.3006], ["O", 0.5895, 0.1618, 0.8229], ["O", 0.714, 0.6082, 0.1629], ["Ti", 0.1482, 0.2876, 0.0506], ["O", 0.171, 0.9334, 0.0125], ["O", 0.685, 0.7102, 0.55], ["O", 0.858, 0.4892, 0.9214], ["O", 0.1056, 0.0097, 0.3146], ["O", 0.4883, 0.6595, 0.1355], ["O", 0.9904, 0.7855, 0.4371], ["O", 0.8396, 0.1077, 0.337], ["O", 0.125, 0.5629, 0.3205], ["O", 0.9238, 0.7655, 0.1105], ["O", 0.329, 0.6266, 0.6193], ["O", 0.8243, 0.4205, 0.1081], ["P", 0.1786, 0.0163, 0.4273], ["Ti", 0.1276, 0.2871, 0.5154], ["Ti", 0.5827, 0.0056, 0.2989], ["O", 0.4613, 0.7107, 0.5076], ["O", 0.6773, 0.9035, 0.1772], ["O", 0.7211, 0.5421, 0.3821], ["O", 0.2815, 0.9985, 0.1903], ["O", 0.2555, 0.7247, 0.4507], ["O", 0.1438, 0.3667, 0.3809], ["P", 0.8231, 0.9905, 0.3831], ["Ti", 0.6008, 0.6532, 0.4238], ["Ti", 0.4754, 0.5625, 0.6341], ["O", 0.5621, 0.2401, 0.0378], ["O", 0.1086, 0.7646, 0.2385], ["O", 0.4437, 0.4319, 0.6899], ["O", 0.9799, 0.8426, 0.9266], ["O", 0.0162, 0.7763, 0.6633], ["O", 0.2345, 0.337, 0.6185], ["O", 0.3165, 0.5776, 0.2093], ["O", 0.3885, 0.2874, 0.4701], ["O", 0.7722, 0.3032, 0.9291], ["O", 0.9774, 0.3239, 0.9922], ["O", 0.1106, 0.9663, 0.5219], ["Ti", 0.757, 0.2002, 0.2381], ["P", 0.2831, 0.9063, 0.9594], ["P", 0.8843, 0.0761, 0.7735], ["Ti", 0.6819, 0.4026, 0.4472], ["O", 0.2177, 0.0471, 0.7269], ["O", 0.8659, 0.8973, 0.2967], ["O", 0.7703, 0.3552, 0.5574], ["O", 0.9961, 0.1079, 0.8334], ["O", 0.8799, 0.9841, 0.4991], ["O", 0.1181, 0.1606, 0.1188], ["P", 0.4913, 0.1451, 0.7425], ["P", 0.4735, 0.2342, 0.3872], ["O", 0.6411, 0.7935, 0.0062], ["O", 0.2914, 0.9665, 0.4205], ["P", 0.3413, 0.7305, 0.5484], ["O", 0.1644, 0.2612, 0.895], ["Ti", 0.1258, 0.0177, 0.1558], ["Ti", 0.2202, 0.6832, 0.2967], ["O", 0.765, 0.55, 0.7388], ["O", 0.5769, 0.5094, 0.5247], ["O", 0.0603, 0.2335, 0.6611], ["O", 0.3277, 0.8409, 0.6239]]}, "run_times": ["r²SCAN and HSE06 on the channel's crystal in our DFT code (8 atoms): 8 s on 16 vCPUs (Intel Xeon).", "melt, quench and vibrations of the glass with PET-MAD, 6 runs (112 atoms): 2,794 to 4,199 s each on 4 vCPUs (AMD EPYC).", "r²SCAN relaxation of the glass in our DFT code, 6 runs (112 atoms): 216 to 617 s each on 16 vCPUs (AMD EPYC, Intel Xeon).", "levels of the glass in our DFT code, once with HSE06 and twice with dielectric-dependent PBE0, 6 runs (112 atoms): 343 to 1,052 s each on 16 vCPUs (AMD EPYC, Intel Xeon).", "melt and quench of the insulator on the channel with PET-MAD, 10 runs (276 atoms): 837 to 1,934 s each on 16 vCPUs (AMD EPYC, Intel Xeon).", "r²SCAN relaxation of the stack in our DFT code, 10 runs (372 atoms): 273 to 814 s each on 16 vCPUs (Intel Xeon)."]}